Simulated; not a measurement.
{"formula": "CaCu4Al2", "space_group": "I4/mmm", "property": "plasma frequency and Fermi velocity", "method": {"name": "r²SCAN", "program": "The DFT code and BoltzTraP2 26.3.1", "known_error": "In our tests on 28 metals, its plasma frequencies missed the measured ones by 13% in the median and were mostly too high, most of all in the magnets Fe and FeSn, at 1.7 and 2.6 times the measured."}, "notes": ["BoltzTraP2 interpolated the bands from 1183 irreducible k-points. The sums over the Fermi surface are at 300 K, without spin–orbit coupling. The plasma frequency is Drude's, unscreened. All electrons are taken to have one mean free path λ, which isn't calculated. Correlations that make electrons heavier are left out."], "structure": {"cell": {"a": 6.352, "c": 5.164}, "sites": [["Ca", "2a", 0, 0, 0], ["Cu", "8h", 0.309, 0.309, 0], ["Al", "4d", 0, 0.5, 0.25]], "relaxed_in": "r²SCAN", "starting_structure": "a calculated one from the Alexandria database"}, "values": {"plasma_frequency_eV": 5.67, "rms_fermi_velocity_1e5_m_per_s": 7.82, "resistivity_times_mean_free_path_1e-16_ohm_m2": 12.3, "lowest_plasma_frequency_eV": 4.99, "highest_plasma_frequency_eV": 5.99, "resistivity_times_mean_free_path_along_best_axis_1e-16_ohm_m2": 11.0, "resistivity_times_mean_free_path_along_worst_axis_1e-16_ohm_m2": 16.3}, "ground_state": {"method": "r²SCAN", "program": "dft", "energy_above_hull_meV_per_atom": 30, "magnetic_order": "none"}, "notes_on_the_results": {"notes": ["The plasma frequency is 5.99 eV in the ab plane and 4.99 along c, with a root mean square of 5.67. On their own k-mesh, these sums have 0.30 states per eV and atom at the Fermi level.", "The resistivity times λ is 11.0 × 10⁻¹⁶ Ω m² in the ab plane and 16.3 along c, with a harmonic mean of 12.3."]}, "run_times": {"this_property": ["r²SCAN single point with band energies, 2 runs (7 atoms, 8×8×8 k-mesh): 13 s (bands at 75 k-points) and 15 s (bands at 196 k-points) on 4 vCPUs (AMD EPYC).", "r²SCAN single point with band energies, 5 runs (7 atoms, 8×8×8 k-mesh): from 7 s (bands at 453 k-points) to 15 s (bands at 1,183 k-points) on 16 vCPUs (AMD EPYC), summing to 51 s.", "BoltzTraP2, band interpolation and Boltzmann transport, 4 runs (7 atoms, 4 bands): from 10 s (453 irreducible k-points) to 14 s (1,183 irreducible k-points) on 4 vCPUs (AMD EPYC), summing to 46 s.", "Together these used 19 vCPU-minutes."]}}